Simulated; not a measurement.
{"formula": "RbTl2ScF6", "space_group": "P2_1/c", "property": "refractive index and optical absorption", "method": {"name": "r²SCAN by independent particles, moved to HSE06's gap, without excitons, local fields, phonons or spin–orbit coupling", "program": "dft", "known_error": "In our tests on 54 crystals with direct gaps over 1.2 eV, it missed the refractive index measured below the gap by 3% on average, while Abbe numbers were about a quarter too high, and absorption near the edge was often only half the measured."}, "notes": ["If p, d or f levels of Tl form a band edge, spin–orbit coupling mixes them, which can brighten a weak or forbidden transition, though not one that parity forbids.", "The onsets share the error of HSE06's gap. In our tests on ten halides of Tl or Pb, HSE06 without spin–orbit coupling missed the measured gap by 0.3 eV on average, either way.", "In our tests on five halides of Tl or Pb, HSE06's gap with the coupling was 0.4 to 1.0 eV narrower than the measured one.", "The remaining notes are on the crystal's structure and ground state.", "The gap of a halide in r²SCAN is typically 25 to 35% too narrow, by our tests.", "With spin–orbit coupling a gap in r²SCAN is usually too narrow, so it needn't be nearer the real one than the gap without."], "caution": "Some of these results are doubtful; see the notes after them.", "structure": {"cell": {"a": 6.091, "b": 6.909, "c": 11.035, "beta": 123.63}, "sites": [["Rb", "2a", 0, 0, 0], ["Tl", "4e", 0.2229, 0.0411, 0.7335], ["Sc", "2d", 0.5, 0, 0.5], ["F", "4e", 0.2058, 0.152, 0.4909], ["F", "4e", 0.2546, 0.7307, 0.9272], ["F", "4e", 0.3637, 0.0742, 0.2922]], "relaxed_in": "r²SCAN", "starting_structure": "a calculated one from the Alexandria database"}, "values": {"refractive_index_at_long_wavelengths": 1.67, "electronic_permittivity": 2.77, "refractive_index_at_589_nm": 1.69, "refractive_index_at_589_nm_by_polarisation": {"along b": 1.68, "at 18° from c": 1.69, "at 16° from a": 1.7}, "birefringence_at_long_wavelengths": 0.017, "birefringence_at_589_nm": 0.019, "abbe_number": 37, "onset_of_direct_absorption_at_1_per_μm_eV": 5.84, "onset_above_band_gap_eV": 0.1, "onset_of_direct_absorption_at_10_per_μm_eV": 6.01, "direct_absorption_at_589_nm_per_μm": 0, "efficiency_of_an_ideal_solar_cell_0.5_μm_thick_by_direct_absorption_percent": 0.0}, "ground_state": {"method": "r²SCAN", "program": "dft", "energy_above_hull_meV_per_atom": 12, "magnetic_order": "none"}, "notes_on_the_results": {"notes": ["Every transition is moved up by 0.71 eV, which makes the least direct gap 5.74 eV, as in HSE06. That is also its band gap.", "The transition across r²SCAN's least direct gap, at Γ, is forbidden or nearly so: its Kane energy 2|p|²/m is under 0.01 eV. The first transition at that point whose mean Kane energy is 1 eV or more lies 0.08 eV higher.", "The polarisations' onsets lie close together: their spread, from where one reaches 1 per μm to where all do, is 0.07 eV.", "Up to 13 eV, the mean ε₂, smoothed by 0.1 eV, has peaks of 3.7 at 6.9 eV, 4.1 at 9.1 eV and 2.4 at 11.3 eV.", "Spin–orbit coupling, which is left out, narrows the least direct gap by 0.20 eV, and may move the onsets by as much."]}, "run_times": {"this_property": ["HSE06 single point with band energies (20 atoms, 18 k-points, bands at 8 k-points): 15 s on 16 vCPUs (AMD EPYC).", "r²SCAN single point with independent-particle optics (20 atoms, 54 k-points, 173 bands, k·p interpolation between the k-points): 1.8 min on 4 vCPUs (Intel Xeon).", "r²SCAN single point with independent-particle optics (20 atoms, 54 k-points, 1 k-point for the optics, 55 empty bands): 47 s on 4 vCPUs (Intel Xeon).", "Together these used 14 vCPU-minutes."]}}